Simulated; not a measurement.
{"fragment": "O", "formula": "O", "covered_by": "Si*, 21 in the cell, or 13.7 a nm²", "face": "NbSi₂(10-12)", "about": "Part of a network of reactions for the thermal atomic layer deposition of NbSi2 on itself. The slab was cut from the crystal at rev-vdW-DF2's lattice (a = 4.810, c = 6.607 Å), and is 7.6 Å thick, with its lowest 52% of atoms held and Si outermost. In rev-vdW-DF2 it had the lowest surface energy, by only 1 to 3%, of 24 endings of 6 low-index faces that aren't polar, each in its smallest cell, at chemical potentials midway between those of the film's equilibria with its two neighbouring solids. In rev-vdW-DF2's tests of this slab with Cl, CO and an adatom, a finer k-mesh than the energies' moved an energy of adsorption by up to 0.006 eV (0.5%), a wider cell (where the site was the same) by 0.01 eV (1.0%), and more held layers by 0.03 eV (2.5%), where the percentages are of those energies' mean size.", "method": "Plane-wave PAW DFT in our DFT code. rev-vdW-DF2 made the structures and vibrations, from starts that learned potentials proposed, and r²SCAN+rVV10, optB88-vdW and RPBE are single points on those structures. optB88-vdW is close kin to rev-vdW-DF2, so their agreement shows little. RPBE has no dispersion, so it binds large fragments too weakly, to the slab and to each other. A star marks what is adsorbed. Energies are electronic, with no zero-point energy unless they say so. PET-MAD ran with D3 dispersion. The slab is Nb27Si60, with its lowest 45 atoms held, in a cell of 1.53 nm² by 22.5 Å, with a dipole correction. Its k-mesh is 2×2 shifted for structures and 3×3 shifted for energies, which are extrapolated from a Gaussian smearing of 0.2 eV. Each energy had a search for lower electronic states. rev-vdW-DF2's also tested for a magnet, and the other methods have spin only where it found one. In a bond or a structure the slab's atoms are marked (s) and the layer's (l), and z is from the slab's highest atom under the layer alone. Atoms count as bonded within 1.22 times the sum of their covalent radii plus 0.1 Å, and hollows of different stacking aren't told apart. Wavenumbers are with the slab held still, so by the reduced mass the stretch of a bond to one of its atoms is too low, by up to about half where that atom is much the lighter. The layer is held still too, so the stretch of a heavy atom's bond to one of its light atoms can be several times too low. The layer serves as the surface. Its atoms stay near their places in the lowest arrangement found in which all touch the slab, and none of the slab's moves by over about 1.8 Å. Each energy is taken against that layer alone. Whatever the equation names is added to the whole layer. Whether such a layer would form, or last at a process's temperature, isn't tested here.", "the_layer_alone_in_rev-vdW-DF2": {"copies_by_their_bonds": {"Si to 1 Nb and 1 Si": 9, "Si to 1 Si": 4, "Si to 2 Nb and 2 Si": 2, "Si to 1 Nb and 3 Si": 2, "Si to 1 Nb and 2 Si": 2, "Si to 2 Nb and 1 Si": 1, "Si to 2 Si": 1}, "contacts_of_bonding_length_between_copies": {"Si–Si": 29}}, "known_errors": ["Against 9 binding energies of H, O and small molecules on Ru, Rh and Ir, derived from measurements, the mean absolute error was 0.33 eV (29% of the mean size) in rev-vdW-DF2, 0.49 (43%) in r²SCAN+rVV10, 0.33 (29%) in optB88-vdW and 0.29 (25%) in RPBE. In rev-vdW-DF2, all of them were too strong. RPBE's error is mostly that of NH₃ and two alkanes, which it binds too weakly or not at all. In rev-vdW-DF2, 7 differences between them of over 0.2 eV (0.61 on average) were 25% off, and 100% had the right sign. So rev-vdW-DF2 missed our pass mark (0.2 eV and 25%, with differences under 50% off and 85% right in sign). Trends between faces are barely tested. No measured case had a halogen, a precursor or a large ligand, or was on Mo or a compound.", "That check is of clean faces. Among spectators only two values were checked, water's binding among O on Ru and CO's barrier to burning among O on Rh (with 0.44 of a layer, against the measured 0.5), and the mean absolute error was 0.18 eV (20% of the mean size) in rev-vdW-DF2, 0.33 (37%) in r²SCAN+rVV10, 0.18 (21%) in optB88-vdW and 0.27 (30%) in RPBE. These are too few for a pass.", "A lower arrangement may exist. A fragment that is no step's reactant has seldom had such a start.", "Of 161 random states and tops on covered faces, a search twice as long from another seed found one lower by over 0.1 eV for 29 (18%), by 1.12 eV at most, and only a higher one for 25. It found one for 1 of the 2 that had none.", "In 14 random cases with no spin in the narrower cells, VASP's r²SCAN+rVV10 gave the saddles' heights over their two ends within 0.008 eV of this program's on average (1.0% of their mean size), and 0.04 eV at worst."], "search": "The learned potential PET-MAD relaxed 32 starts. Another learned potential relaxed the lowest again, with more starts. DFT relaxed 4 of the proposed structures.", "reaction": "H2O(g) → O* + H2(g)", "its_energy_eV": {"covered": {"rev-vdW-DF2": -1.3, "r²SCAN+rVV10": -1.43, "optB88-vdW": -1.42, "RPBE": -0.94, "range": "0.49 eV, 39% of their mean size (0.13 eV without RPBE)", "signs": "agree"}, "clean": {"rev-vdW-DF2": -1.45, "r²SCAN+rVV10": -1.47, "optB88-vdW": -1.62, "RPBE": -0.98}}, "rise_from_the_clean_face_eV": {"rev-vdW-DF2": 0.15, "r²SCAN+rVV10": 0.04, "optB88-vdW": 0.2, "RPBE": 0.04, "range": "0.16 eV, 149% of their mean size (0.16 eV without RPBE)", "signs": "agree"}, "in_rev-vdW-DF2": {"bonded": "O to 2 Si", "bonded_on_the_clean_face": "O to 2 Nb and 1 Si", "bonds_to_the_slab_Å": {"O1–Si(l)": [1.7, 1.72]}, "bader_charge_e": -1.61, "work_function_eV": {"the_layer_alone": 4.68, "with_it": 4.72}, "wavenumbers_cm-1": "211 538 567", "structure_Å": "O1 0.00 0.00 1.94; Si(l) 0.28 -1.48 1.15; Si(l) -0.09 1.06 0.59"}, "notes_on_the_results": {"doubts": ["O* on the clean face moves an atom of the slab by 0.78 Å, so it doesn't simply lie on the face as that was cut."]}, "run_times": ["a search for a fragment's layers with the learned potential PET-MAD (120 atoms): 4,608 s on 16 vCPUs (AMD EPYC).", "anneals by molecular dynamics, and relaxations with a learned potential, and not DFT (108 atoms): 109 s on one shared H100.", "relaxations with a learned potential, and not DFT, 2 runs (108 to 109 atoms): 1 to 4 s each on one shared H100.", "rev-vdW-DF2 relaxation of a slab in our DFT code, 9 runs (108 to 109 atoms): 69 to 253 s each on 16 vCPUs (AMD EPYC, Intel Xeon).", "rev-vdW-DF2 single point on a slab in our DFT code, with a search for lower electronic states, 4 runs (108 to 109 atoms): 27 to 335 s each on 16 vCPUs (AMD EPYC, Intel Xeon).", "a search for a fragment's poses with the learned potential PET-MAD (109 atoms): 102 s on 16 vCPUs (AMD EPYC).", "r²SCAN+rVV10 single point on a slab in our DFT code, with a search for lower electronic states, 2 runs (108 to 109 atoms): 172 to 416 s each on 16 vCPUs (AMD EPYC, Intel Xeon).", "optB88-vdW single point on a slab in our DFT code, with a search for lower electronic states, 2 runs (108 to 109 atoms): 43 to 47 s each on 16 vCPUs (AMD EPYC).", "RPBE single point on a slab in our DFT code, with a search for lower electronic states, 2 runs (108 to 109 atoms): 30 to 48 s each on 16 vCPUs (AMD EPYC, Intel Xeon).", "rev-vdW-DF2 force constants of an adsorbate by finite differences in our DFT code (109 atoms): 129 s on 16 vCPUs (AMD EPYC)."]}